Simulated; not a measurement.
{"formula": "Rb4RhO4", "space_group": "I4/m", "property": "magnetic ground state among collinear orders", "method": {"name": "r²SCAN", "program": "dft", "known_error": "On insulators without a U in our tests, it told rightly whether a magnet has a net moment or is an antiferromagnet in 124 of 135, missed measured ordered moments by 0.4 μB on average, and gave an order to 9 of 22 that really have none. Its competing phases and elements may have used any of our builds. Put on one zero, their energies agreed within 0.13 meV per atom in nine of ten, but about one magnetic run in fifty ended in another state."}, "notes": ["The moments are spins alone, and a site's is that within a sphere whose radius is about 0.4 of its atom's shortest bond. That holds only a third to three quarters of a 4d or 5d ion's spin."], "caution": "Some of these results are doubtful; see the notes after them.", "values": {"magnetic_order": "antiferromagnetic", "kind_of_order_is_decided_in_this_method": true, "net_moment_μB_per_formula_unit": 0.0, "site_moments_μB": {"Rh": [1.34, -1.34], "O": [0.29, -0.29]}, "list_of_orders": [{"order": "the ground state's order (spins opposed in all of the Rh–Rh pairs at 5.60 Å and half at 6.44 Å)", "energy_meV_per_magnetic_atom": -8.4}, {"order": "parallel spins", "energy_meV_per_magnetic_atom": 0}, {"order": "spins opposed in none of the Rh–Rh pairs at 5.60 Å and half at 6.44 Å", "energy_meV_per_magnetic_atom": 0.5}, {"order": "spins opposed in none of the Rh–Rh pairs at 5.60 Å and all at 6.44 Å", "energy_meV_per_magnetic_atom": 0.9}]}, "structure": {"cell": {"a": 8.199, "c": 5.6}, "sites": [["Rb", "8h", 0.2061, 0.4039, 0], ["Rh", "2a", 0, 0, 0], ["O", "8h", 0.0705, 0.777, 0]], "relaxed_in": "r²SCAN", "starting_structure": "a calculated one from the Alexandria database"}, "ground_state": {"method": "r²SCAN", "program": "dft", "energy_above_hull_meV_per_atom": 0}, "notes_on_the_results": {"notes": ["By their coarse meshes of k-points, the list's energies can be several meV off.", "Spins are opposed in all of the Rh–Rh pairs at 5.60 Å and in half at 6.44 Å. The spins form alternating (101) layers, 4.6 Å apart.", "This is the lowest state found from five collinear starts. The list's distances and energies, per Rh, are from rougher runs with fewer k-points, on the structure relaxed from parallel spins. With the full k-points, and relaxed only where that promised a gain, this state lies 8.4 meV per Rh below parallel spins. Relaxing this order promised next to no gain, so its structure is the one to which the parallel start relaxed. The list leaves out the state without moments, which lies at +953.", "Without a U, the gap in r²SCAN of a compound with moments on an open d shell can be several times too narrow.", "The ground state leaves out spin–orbit coupling, which is strong on Rh, and can change or remove the moments, and with them the order and any gap."]}}